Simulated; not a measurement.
{"formula": "SiC", "space_group": "P3m1", "property": "Seebeck coefficient against doping and temperature", "of": {"carriers": "holes"}, "method": {"name": "Boltzmann equation at a constant relaxation time, on HSE06's bands with spin–orbit coupling, as our own script fitted them to its levels and r²SCAN's", "program": "Our DFT code and BoltzTraP2 26.3.1", "known_error": "In our only tests with gaps over 1 eV in r²SCAN, on three oxides and TiCoSb, whose gaps reach 2.2 eV, it fell short of all 14 measured coefficients, typically by a third. Our checks add no k-points between the lines that a note describes, so a value can occasionally be off by several times what they show, above all where many bands cross near an edge, as in a supercell."}, "notes": ["Each mass is that of one parabolic band with as many holes and the same conductivity or Seebeck coefficient.", "The values without an axis are for grains of all orientations side by side.", "While one sign of carrier conducts, the coefficient depends on how the relaxation time changes with energy, and not on its length. The second set of values has scattering in proportion to the density of states, which in doped crystals missed measurements by more, nearly always falling short, and sometimes had the wrong sign.", "Doping only moves the Fermi level in the static crystal's bands, which is crude at 10²¹ per cm³. Phonon drag and polarons are left out, and whether the crystal can be so doped or so heated isn't calculated.", "The remaining notes are on the crystal's structure and ground state.", "The gap in r²SCAN is typically 20 to 30% too narrow, by our tests."], "caution": "Some of these results are doubtful; see the notes after them.", "structure": {"cell": {"a": 3.078, "c": 12.593}, "sites": [["Si", "1a", 0, 0, 0], ["Si", "1a", 0, 0, 0.4005], ["Si", "1b", "1/3", "2/3", 0.2001], ["Si", "1b", "1/3", "2/3", 0.6005], ["Si", "1c", "2/3", "1/3", 0.8003], ["C", "1a", 0, 0, 0.15], ["C", "1a", 0, 0, 0.5509], ["C", "1b", "1/3", "2/3", 0.3505], ["C", "1b", "1/3", "2/3", 0.7505], ["C", "1c", "2/3", "1/3", 0.9503]], "relaxed_in": "r²SCAN", "starting_structure": "a calculated one from the Materials Project"}, "values": {"net_doping_per_cm3": [1e+18, 1e+19, 1e+20, 1e+21], "seebeck_coefficient_microvolt_per_K": {"300 K": [592, 395, 205, 64], "600 K": [684, 485, 290, 119], "900 K": [738, 540, 343, 161]}, "seebeck_coefficient_with_scattering_by_density_of_states_microvolt_per_K": {"300 K": [536, 340, 159, 47], "600 K": [636, 439, 246, 89], "900 K": [693, 494, 299, 125]}, "seebeck_coefficient_by_axis_microvolt_per_K": {"a": {"300 K": [587, 390, 200, 61], "600 K": [678, 480, 285, 117], "900 K": [734, 536, 339, 159]}, "c": {"300 K": [612, 414, 225, 71], "600 K": [701, 503, 307, 126], "900 K": [751, 552, 355, 167]}}, "conductivity_over_relaxation_time_1e18_per_ohm_m_s": {"300 K": [0.03, 0.3, 2.9, 26], "600 K": [0.028, 0.28, 2.8, 26], "900 K": [0.027, 0.27, 2.7, 27]}, "conductivity_over_relaxation_time_by_axis_1e18_per_ohm_m_s": {"a": {"300 K": [0.036, 0.36, 3.5, 29], "600 K": [0.032, 0.32, 3.2, 29], "900 K": [0.031, 0.31, 3.0, 29]}, "c": {"300 K": [0.018, 0.18, 1.8, 21], "600 K": [0.019, 0.19, 2.0, 21], "900 K": [0.02, 0.2, 2.0, 21]}}, "fermi_level_below_the_valence_band_top_eV": {"300 K": [-0.11, -0.05, 0.02, 0.16], "600 K": [-0.28, -0.16, -0.03, 0.15], "900 K": [-0.47, -0.29, -0.1, 0.13]}, "conductivity_mass_in_electron_masses": {"300 K": [0.94, 0.94, 0.96, 1.1], "600 K": [1.0, 1.0, 1.0, 1.1], "900 K": [1.0, 1.0, 1.0, 1.1]}, "seebeck_mass_in_electron_masses": {"300 K": [2.1, 2.1, 2.2, 2.2], "600 K": [2.2, 2.2, 2.2, 2.2], "900 K": [2.2, 2.2, 2.2, 2.3]}, "highest_power_factor_over_relaxation_time_1e10_W_per_m_K2_s": {"300 K": 14, "600 K": 38, "900 K": 69}, "doping_at_that_power_factor_per_cm3": {"300 K": 2e+20, "600 K": 9e+20, "900 K": 1e+21}, "seebeck_coefficient_at_that_power_factor_microvolt_per_K": {"300 K": 141, "600 K": 126, "900 K": 161}, "gap_of_these_bands_eV": 2.63}, "ground_state": {"method": "r²SCAN", "program": "our DFT code", "energy_above_hull_meV_per_atom": 0, "magnetic_order": "none"}, "notes_on_the_results": {"notes": ["The bands are r²SCAN's, corrected by a fit to HSE06's own levels at 62 k-points. Near the edges the fit misses a point that is left out of it by about 1 meV, on average.", "The bands have a gap of 2.63 eV, against a gap of 2.11 eV in r²SCAN with spin–orbit coupling.", "The sums count the calculated bands' states within 1.2 eV of the band edges, with BoltzTraP2's limit on the Fermi function's argument (fd._FD_XMAX) set to 60. For the second set, our script finds the mean squared velocity at each energy in bins of 0.005 meV, on up to eight randomly shifted k-meshes.", "BoltzTraP2 interpolated the bands from 426 k-points that symmetry leaves distinct, and misses further points near the edges by about 2 meV. The crystal's lattice planes lie up to 12.6 Å apart, so each k-point near a band edge was put on a line of 12 across the zone, at right angles to those planes. As a check, the sums were repeated with lines of half as many, and with a Fourier series that is smoother from one line to the next, each time with other random shifts. That changes the given tables of Seebeck coefficients and conductivities by 2% or less, with a coefficient's size taken as at least 86 μV/K and at most 500.", "The highest power factor is sought among the dopings of 10¹⁷ to 10²¹ per cm³ that give the coefficient the carriers' own sign, and leave the Fermi level within 0.5 eV of the gap. At 900 K it is still rising at one of those limits.", "The remaining notes are on the crystal's structure and ground state.", "Another structure of this formula is level with the crystal within the error of its estimate. The estimate rests on a stored DFT result in VASP's r²SCAN, shifted by a fit to the scale of our DFT code's r²SCAN. Only the shift depends on a structure that a learned potential relaxed."]}, "run_times": {"this_property": ["Our DFT code, r²SCAN+SOC single point with band energies, 5 runs (10 atoms, 144 k-points): from 5 s (bands at 14 k-points) to 24 s (bands at 170 k-points) on 16 vCPUs, summing to 63 s.", "Our DFT code, r²SCAN+SOC single point with band energies (10 atoms, 144 k-points, bands at 7 k-points): 11 s on 4 vCPUs (AMD EPYC).", "Gaussian-process model of a hybrid's correction to the bands, 3 runs: 1 to 2 s each on 4 vCPUs (Intel Xeon), summing to 4 s.", "Our DFT code, HSE06+SOC single point with band energies, 2 runs (10 atoms, 72 k-points, light settings): 56 s (bands at 28 k-points) and 2.1 min (bands at 20 k-points) on 16 vCPUs (AMD EPYC).", "BoltzTraP2, band interpolation and Boltzmann transport, 3 runs (10 atoms, 24 bands): from 43 s to 49 s (both of those: 426 irreducible k-points) on 4 vCPUs (AMD EPYC), summing to 2.3 min.", "Together these used 76 vCPU-minutes."]}}